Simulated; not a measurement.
{"formula": "NaC4N3", "space_group": "P-1", "property": "spin–orbit splittings at the band edges", "method": {"name": "r²SCAN with spin–orbit coupling", "program": "dft", "known_error": "In our tests on 11 semiconductors with no atom heavier than tellurium, r²SCAN's split-off energies were typically 5% under the measured ones (in Carrier and Wei, arXiv:cond-mat/0403409), while its gaps are usually too narrow, and its spin splittings have had only one test against measurement (Sakano et al., arXiv:1205.3005)."}, "notes": ["The bands, and so the gap, were made self-consistent with spin–orbit coupling, with no atom moved.", "The crystal has an inversion, which with time reversal keeps every level twofold, so no band's spins are split.", "Coordinates of k are in the reciprocal axes of the conventional cell.", "The remaining notes are on the crystal's structure and ground state.", "The gap in r²SCAN is typically 20 to 30% too narrow, by our tests."], "values": {"r²SCAN_gap_without_the_coupling_eV": 3.98, "r²SCAN_gap_with_the_coupling_eV": 3.98, "valence_top_at": "Γ", "conduction_bottom_at": "near k = (0.07, 0.23, −0.31)", "valence_spin_splitting_meV": 0, "valence_spin_splitting_coefficient_α_eV_Å": 0, "conduction_spin_splitting_meV": 0, "conduction_spin_splitting_coefficient_α_eV_Å": 0}, "structure": {"cell": {"a": 3.693, "b": 7.672, "c": 9.248, "alpha": 73.89, "beta": 90, "gamma": 80.22}, "sites": [["Na", "2i", 0.1792, 0.1517, 0.3409], ["C", "2i", 0.2345, 0.2299, 0.9494], ["C", "2i", 0.2516, 0.1825, 0.7003], ["C", "2i", 0.2871, 0.2926, 0.7945], ["C", "2i", 0.3585, 0.4706, 0.7334], ["N", "2i", 0.1901, 0.182, 0.0774], ["N", "2i", 0.2235, 0.0913, 0.6206], ["N", "2i", 0.4161, 0.6196, 0.684]], "relaxed_in": "r²SCAN", "starting_structure": "a calculated one from the Materials Project"}, "ground_state": {"method": "r²SCAN", "program": "dft", "energy_above_hull_meV_per_atom": 304, "magnetic_order": "none"}, "notes_on_the_results": {"notes": ["Without the coupling, neither edge is a threefold level that lies clear of the other bands, so no split-off energy is given."]}, "run_times": {"this_property": ["r²SCAN+SOC single point with band energies (16 atoms, 36 k-points, with a search for the band edges over many further k-points): 12 s on 16 vCPUs (AMD EPYC)."]}}